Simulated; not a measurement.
{"formula": "Tl3WI2Br6", "space_group": "P-1", "property": "magnetic ground state among collinear orders", "method": {"name": "r²SCAN+U+rVV10 (U = 3 eV on W)", "program": "dft", "known_error": "On oxides and halides with a U in our tests, it told rightly whether a magnet has a net moment or is an antiferromagnet in 158 of 184, missed measured ordered moments by 0.3 μB on average, and gave an order to 10 of 11 that really have none. Its competing phases and elements may have used any of our builds. Put on one zero, their energies agreed within 0.13 meV per atom in nine of ten, but about one magnetic run in fifty ended in another state."}, "notes": ["The moments are spins alone, and a site's is that within a sphere whose radius is about 0.4 of its atom's shortest bond. That holds only a third to three quarters of a 4d or 5d ion's spin.", "A label such as Tl3 counts that element's sites, in the structure's order.", "The values with spin–orbit coupling rest on a further run, with no atom moved and the spins started along c. All the others leave it out.", "The magnetic orders were compared without spin–orbit coupling, which is strong on W, and can change which is lowest.", "With a U, an order of the d orbitals can distort a crystal far more than it really does."], "caution": "Some of these results are doubtful; see the notes after them.", "structure": {"cell": {"a": 6.289, "b": 8.359, "c": 8.903, "alpha": 65.45, "beta": 87.15, "gamma": 86.79}, "sites": [["Tl", "1a", 0, 0, 0], ["Tl", "1c", 0, 0.5, 0], ["Tl", "1f", 0.5, 0, 0.5], ["W", "1g", 0, 0.5, 0.5], ["I", "2i", 0.3917, 0.178, 0.1356], ["Br", "2i", 0.1871, 0.6772, 0.6246], ["Br", "2i", 0.2509, 0.613, 0.25], ["Br", "2i", 0.2557, 0.2352, 0.649]], "relaxed_in": "r²SCAN+U+rVV10 (U = 3 eV on W)", "starting_structure": "a calculated one from the Alexandria database"}, "values": {"magnetic_order": "antiferromagnetic", "kind_of_order_is_decided_in_this_method": true, "net_moment_μB_per_formula_unit": 0.0, "site_moments_μB": {"Tl3": [0.15, -0.15], "W": [1.39, -1.39], "I": [0.18, -0.18]}, "with_spin_orbit": {"sizes_of_spin_moments_μB": {"Tl": {"from": 0.0, "to": 0.15}, "W": 1.37, "I": 0.17}}, "without_it_on_the_same_k_points": {"sizes_of_spin_moments_μB": {"Tl": {"from": 0.0, "to": 0.16}, "W": 1.39, "I": 0.18}}, "list_of_orders": [{"order": "the ground state's order (spins opposed in none of the W–W pairs at 6.29 Å, none at 8.36 Å and all at 8.90 Å)", "energy_meV_per_magnetic_atom": -11.8}, {"order": "spins opposed in all of the W–W pairs at 6.29 Å, all at 8.36 Å and all at 8.90 Å", "energy_meV_per_magnetic_atom": -0.2}, {"order": "parallel spins", "energy_meV_per_magnetic_atom": 0}, {"order": "spins opposed in none of the W–W pairs at 6.29 Å, all at 8.36 Å and none at 8.90 Å", "energy_meV_per_magnetic_atom": 55}]}, "ground_state": {"method": "r²SCAN+U+rVV10", "program": "dft", "energy_above_hull_meV_per_atom": 115}, "notes_on_the_results": {"notes": ["By their coarse meshes of k-points, the list's energies can be several meV off.", "The crystal's relaxation began in space group C2/m with 12 atoms in the primitive cell, and didn't keep that symmetry.", "Spins are parallel out to 8.36 Å, and opposed in all of the W–W pairs at 8.90 Å and in all at 9.34 Å. The spins form alternating (001) layers, 8.1 Å apart. With its spins parallel, the net moment is 1.01 μB per formula unit, which counts the spin outside the spheres too.", "This is the lowest state found from 19 collinear starts. The list's distances and energies, per W, are from rougher runs with fewer k-points, on one structure close to the final one. With the two compared states relaxed and with the full k-points, this state lies 3.6 meV per W below parallel spins. The list leaves out further states, from +57 up.", "The electrons with a U may settle in several states, and this is the lowest that a search found in this cell. The orbitals with a U have less symmetry than the starting structure, and the atoms were free to follow.", "The gap in r²SCAN+U+rVV10 may be too narrow, but a U on Mo or W can also open a gap in a crystal that is really a metal."]}}